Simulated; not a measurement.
{"formula": "C17H14N2O", "space_group": "P-1", "property": "Bader charges", "method": {"name": "r²SCAN+rVV10, with Bader's analysis of the density", "program": "our DFT code", "known_error": "In our tests on over 100 crystals, our DFT code's and VASP's mean charges of an element differed by 0.01 e in the median, and by about 0.3 e at most, in perchlorates, where our DFT code's match a calculation with all the electrons."}, "notes": ["Sites are numbered by element in the order of the structure's list, and are given only where an element's atoms differ by 0.05 e or more.", "A Bader charge is not an oxidation state: in a salt it's usually smaller, and in an alloy it also counts how the atoms share the space.", "Our own script averages the atoms' charges, and gives any maximum of the density on a bond between two like atoms of a non-metal or metalloid to those atoms.", "The remaining notes are on the crystal's structure and ground state.", "In a crystal of molecules, the gap in r²SCAN+rVV10 was typically 35 to 45% narrower than by G₀W₀ in our tests."], "values": {"mean_charges_e": {"C": 0.15, "H": 0.1, "O": -1.25, "N": -1.29}, "charges_of_unlike_sites_e": {"C1": -0.05, "C2": 0.0, "C3": -0.04, "C4": -0.04, "C5": 0.08, "C6": 0.91, "C7": 0.0, "C8": -0.01, "C9": -0.04, "C10": 0.36, "C11": 1.57, "C12": -0.04, "C13": -0.06, "C14": -0.04, "C15": -0.06, "C16": -0.04, "C17": -0.02, "H1": 0.13, "H2": 0.05, "H3": 0.04, "H4": 0.07, "H5": 0.05, "H6": 0.08, "H7": 0.05, "H8": 0.05, "H9": 0.07, "H10": 0.12, "H11": 0.05, "H12": 0.07, "H13": 0.49, "H14": 0.05}, "mean_basin_volumes_Å3": {"C": 10.6, "H": 6.0, "O": 15.9, "N": 17.3}}, "structure": {"cell": {"a": 5.682, "b": 9.704, "c": 11.869, "alpha": 93.99, "beta": 97.51, "gamma": 101.27}, "sites": [["C", "2i", -0.0063, 0.2346, 0.0708], ["C", "2i", 0.037, 0.2378, 0.601], ["C", "2i", 0.0335, 0.207, 0.1844], ["C", "2i", 0.144, 0.1983, -0.0048], ["C", "2i", 0.1582, 0.7203, 0.4539], ["C", "2i", 0.2092, 0.5848, 0.4342], ["C", "2i", 0.2285, 0.3096, 0.6898], ["C", "2i", 0.2232, 0.1425, 0.2235], ["C", "2i", 0.2477, 0.4462, 0.7434], ["C", "2i", 0.265, 0.1122, 0.3464], ["C", "2i", 0.3312, 0.8258, 0.5402], ["C", "2i", 0.3326, 0.133, 0.0335], ["C", "2i", 0.3719, 0.1052, 0.1469], ["C", "2i", 0.3809, 0.5721, 0.1397], ["C", "2i", 0.4087, 0.2339, 0.7244], ["C", "2i", 0.3978, 0.7072, 0.1916], ["C", "2i", 0.4415, 0.504, 0.8275], ["H", "2i", 0.0494, 0.1308, 0.5727], ["H", "2i", 0.0835, 0.7647, 0.7563], ["H", "2i", 0.1553, 0.7156, 0.9583], ["H", "2i", 0.1117, 0.5071, 0.7195], ["H", "2i", 0.1165, 0.2204, 0.9067], ["H", "2i", 0.1, 0.1124, 0.3843], ["H", "2i", 0.2298, 0.5245, 0.0742], ["H", "2i", 0.2605, 0.7674, 0.1669], ["H", "2i", 0.3093, 0.0084, 0.3523], ["H", "2i", 0.3936, 0.1287, 0.6828], ["H", "2i", 0.4496, 0.1045, 0.9746], ["H", "2i", 0.4576, 0.6099, 0.8677], ["H", "2i", 0.4329, 0.3104, 0.4363], ["H", "2i", 0.4798, 0.9449, 0.8229], ["O", "2i", 0.283, 0.9415, 0.5657], ["N", "2i", 0.2568, 0.4743, 0.4227], ["N", "2i", 0.4636, 0.2125, 0.4162]], "relaxed_in": "r²SCAN+rVV10", "starting_structure": "a measured one from the Crystallography Open Database"}, "ground_state": {"method": "r²SCAN+rVV10", "program": "our DFT code", "energy_above_hull_meV_per_atom": 200, "magnetic_order": "none"}, "notes_on_the_results": {"notes": ["The remaining notes are on the crystal's structure and ground state.", "Its volume ends 8% smaller than in the measured structure from which it began. The calculation leaves out thermal and zero-point expansion."]}, "run_times": {"this_property": ["Our DFT code, r²SCAN+rVV10 single point with Bader charges (68 atoms, 72 k-points): 51 s on 16 vCPUs (Intel Xeon)."]}}